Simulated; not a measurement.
{"formula": "Sr2ZnTeO6", "space_group": "C2/m", "property": "large polarons", "method": {"name": "r²SCAN, by Fröhlich's model and Feynman's solution of it, from the band masses, the Born charges and the vibrations at Γ", "program": "dft", "known_error": "In our tests on six simple semiconductors and halides, the electrons' coupling lay within 20% of the value that follows from measurements in five (listed by Devreese, arXiv:cond-mat/0004497) and was half of it in CuCl (whose measured phonon we took from memory), and holes, edges of d or f bands and compounds of Pb, Bi or Po weren't tested."}, "notes": ["Spin–orbit coupling is left out. Where the edge is made of the p, d or f levels of Te, it can change a mass severalfold, and the other values change with the mass.", "Masses are in electron masses, at the polar phonons' energy from each band edge, and α is the Fröhlich coupling. The model leaves out short-range forces, which can trap a carrier whatever its α.", "Here k is in the reciprocal vectors of the cell that is given.", "The remaining notes are on the crystal's structure and ground state.", "The gap of an oxide of Zn, Cd, In or tetravalent Sn in r²SCAN is often half the real one."], "values": {"electron_frohlich_coupling": 1.86, "electron_polaron_binding_meV": 108, "electron_polaron_mass_m_e": 0.51, "hole_frohlich_coupling": null, "hole_polaron_binding_meV": null, "hole_polaron_mass_m_e": null, "mean_longitudinal_polar_phonon_meV": 56}, "structure": {"cell": {"a": 9.711, "b": 5.612, "c": 5.671, "beta": 125.55}, "sites": [["Sr", "4i", 0.2501, 0, 0.7473], ["Zn", "2a", 0, 0, 0], ["Te", "2d", 0, 0.5, 0.5], ["O", "4i", 0.2598, 0, 0.2032], ["O", "8j", 0.03, 0.2588, 0.292]], "relaxed_in": "r²SCAN", "starting_structure": "a calculated one from the Open Quantum Materials Database"}, "ground_state": {"method": "r²SCAN", "program": "dft", "energy_above_hull_meV_per_atom": 6, "magnetic_order": "none"}, "notes_on_the_results": {"notes": ["ε∞ is 3.92 and ε₀ is 16.9, and 1/ε∞ − 1/ε₀, as a mean over directions, is 0.195. The longitudinal polar modes that screen most lie between 32 and 91 meV.", "Electrons, at Γ: the conductivity mass is 0.36, and α uses ⟨√m⟩² = 0.36. Summed over the polar modes, α is 1.86, and with a mean phonon of 57 meV the length √(ħ/2mω) is 13.7 Å. The polaron is bound by 108 meV, and its mass is 0.51.", "Holes, at Γ: the conductivity mass is 1.3, and α uses ⟨√m⟩² = 1.9. Summed over the polar modes, α is 4.21, and with a mean phonon of 57 meV the length √(ħ/2mω) is 6.0 Å. The polaron is bound by 254 meV, and its mass is 7.5. With the band's anisotropy, the coupling is taken to add to the polaron's mass as α = 5.78 would in a round band. By direction and band, the masses run from about 0.53 to 12 or more, so one mass stands for them only roughly. The polaron's mass is unsure, since at so strong a coupling it rises steeply with any error in α, and the carrier may trap itself. None of these numbers for the holes counts as a value, since in r²SCAN another valley at the zone-boundary point k = (0.5, 0.5, −0.5), or a flat stretch of the band, lies within 0.05 eV of their edge, and the model leaves that out."]}, "run_times": {"this_property": ["r²SCAN DFPT Γ-point phonons, permittivity and Born charges with their ground state (10 atoms, 5×5×5 k-mesh, 5×5×5 k-mesh for the density and further k-points of its own for the field's response): 34 s on 16 vCPUs (AMD EPYC).", "r²SCAN single point with band energies, 4 runs (10 atoms, 4×4×4 k-mesh): from 8 s (bands at 25 k-points) to 12 s (bands at 105 k-points) on 4 vCPUs (AMD EPYC), summing to 36 s.", "Together these used 11 vCPU-minutes."]}}